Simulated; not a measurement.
{"formula": "Tl2Te3", "space_group": "Cc", "property": "relaxed structure and ground state", "method": {"name": "LAK", "program": "VASP 6.6.1", "in_general": "The crystal is relaxed with density functional theory in VASP, a plane-wave PAW code, using LAK, a meta-GGA functional, with spin. DFT starts from a learned potential's guess (PET-MAD or PET-OMat) where that lies near the starting structure, and from the starting structure too where the guess goes far. A few collinear magnetic orders are tried wherever a moment survives, and the relaxation keeps the starting symmetry unless such an order lowers it. All this is at 0 K, for perfectly ordered crystals, without zero-point energy, spin–orbit coupling, a Hubbard U or long-range dispersion forces. VASP gives the energies, forces and stresses, and our own optimiser moves the atoms and the cell, with the stress corrected for the finite cutoff.", "caveats": ["Spin–orbit coupling, which is left out, may narrow or close this gap. In our tests on 202 insulators with thallium, pooled over methods from PBE and r²SCAN to hybrids and G₀W₀, it took 0.15 eV off the gap in the median, and up to 1.0."]}, "values": {"volume_Å3_per_atom": 41.8, "density_g_per_cm3": 6.29, "formation_energy_eV_per_atom": -0.234, "band_gap_eV": 0.94, "least_direct_gap_eV": 1.12, "magnetic_order": "none"}, "structure": {"cell": {"a": 12.531, "b": 7.277, "c": 10.9, "beta": 122.75}, "sites": [["Tl", "4a", 0, -0.0176, 0], ["Tl", "4a", 0.07, 0.4163, 0.7596], ["Te", "4a", 0.2821, 0.2454, 0.5499], ["Te", "4a", 0.2955, 0.3797, 0.1402], ["Te", "4a", 0.3328, 0.0548, 0.7998]], "relaxed_in": "LAK", "starting_structure": "a calculated one from the Materials Project", "before_relaxation": {"space_group": "Cc", "cell": {"a": 12.097, "b": 6.817, "c": 10.457, "beta": 122.33}, "sites": [["Tl", "4a", 0, 0.005, 0], ["Tl", "4a", 0.0784, 0.4161, 0.7489], ["Te", "4a", 0.2714, 0.2302, 0.5261], ["Te", "4a", 0.2907, 0.3603, 0.1401], ["Te", "4a", 0.3293, 0.0441, 0.7971]]}}, "notes_on_the_results": {"notes": ["Relaxed Tl₂Te₃: space group Cc, 10 atoms in the primitive cell, 41.80 Å³ per atom, 6.29 g/cm³", "Neighbours: Tl1 has 6 Te at 3.48 to 3.73 Å [1 more Te at 4.28 Å]. Tl2 has 7 Te at 3.38 to 4.05 Å and 1 Tl at 3.81 Å [1 more Te at 4.23 Å]. Te1 has 2 Te at 2.81 and 2.87 Å (101° apart) and 4 Tl at 3.64 to 3.88 Å. Te2 has 1 Te at 2.87 Å and 5 Tl at 3.48 to 3.98 Å. Te3 has 1 Te at 2.81 Å and 4 Tl at 3.38 to 4.05 Å.", "DFT ends in this structure both from the starting structure and from a learned potential's guess.", "Formation energy: −0.234 eV per atom, from hcp Tl (space group P6_3/mmc) and trigonal Te (space group P3_121).", "Magnetism: no moments survive from a start with parallel spins.", "Band gap (LAK): 0.94 eV, indirect, from a point near k = (0, 0.67, 0) to a point near k = (0, 0.37, 0). At their nearest, the two edges' k-points lie 0.26 Å⁻¹ apart. The least direct gap is 1.12 eV, at a point near k = (0, 0.52, 0). Spin–orbit coupling, which is left out, may narrow or close this gap. In our tests on 202 insulators with thallium, pooled over methods from PBE and r²SCAN to hybrids and G₀W₀, it took 0.15 eV off the gap in the median, and up to 1.0. Here k is in the reciprocal axes of the conventional cell."]}, "run_times": {"this_calculation": ["VASP, LAK single point, 2 runs (10 atoms, spin-polarised, light settings): 2.5 min (12 k-points) and 2.6 min (15 k-points) on 4 vCPUs (AMD EPYC).", "The learned potential PET-OMat, finite-difference Hessian to precondition DFT's relaxation, 6 runs (10 atoms): 9 to 10 s each on 4 vCPUs (Intel Xeon), summing to 55 s.", "VASP, LAK relaxation, 6 runs (10 atoms): from 2.6 min (15 k-points, 4 steps) to 9.5 min (12 k-points, 9 steps) on 16 vCPUs, summing to 32 min.", "VASP, LAK single point with band energies (10 atoms, 30 k-points, bands at 135 k-points): 8.0 min on 16 vCPUs (Intel Xeon).", "Together these used 11 vCPU-hours."]}}